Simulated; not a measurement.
{"material": "amorphous In₈₅Ge₁₅ oxide", "family": "amorphous oxide semiconductors", "design": {"base": "In", "second": "Ge", "second_percent": 15, "third": null, "third_percent": 0, "fourth": null, "fourth_percent": 0}, "nominal_atomic_percent": {"Ge": 5.83, "In": 33.01, "O": 61.17}, "method": "One cell of this glass, which learned potentials quenched from the melt and DFT then relaxed. One cell's values scatter about the glass's. Springs kept the hot anions from pairing. So fast a quench leaves more disorder than a real glass has, and the composition may really crystallise or unmix. VASP then calculated the cells in r²SCAN+rVV10 at one k-point, without spin. A cell counts as relaxed if no force is over 0.15 eV/Å. A learned potential proposes how the ions follow a strain or a field, and directions in which it slides are pinned. That can leave one cell's modulus a fifth too high. The moduli are Voigt's averages, an upper bound. Neighbours are counted within 1.32 times the cation's usual distance to its three nearest anions, and their means are over the cations. The mean bond length averages each kind of bond's median. The formation energy is from the elements' crystals and molecules, whose runs had their own cutoff and k-meshes, with no correction. The electrons' responses are plain r²SCAN's. ε∞ is from our DFT code, by perturbation theory on a 3×3×3 mesh, with the cells as VASP had relaxed them. The ions' part of κ is VASP's, with Born charges from a finite field at one k-point. The spectrum is VASP's, of independent electrons on a 3×3×3 mesh, with the empty bands raised by HSE06's shift. Tauc's line is fitted where α is 30,000 to 200,000 per cm, and no gap is given where it ends well below the cells' lowest transitions. The index is at 633 nm, from our DFT code's ε∞, with that spectrum's dispersion.", "check_against_measurements": {"summary": "Against measurements on dense films and bulk glasses of oxides and oxynitrides, this method's mean error, and its root-mean-square error in a change, were: density 1% low and 5% (45 cases); Young's modulus 18% low and 21% (29 cases); index 1% high and 3% (34 cases); dielectric constant κ 3% low and 37% (76 cases); Tauc gap 13% low and 23% (31 cases, and 1 with no value). Over amorphous materials of all sorts, they were 1% high and 2% for 50 bond lengths, and 1% high and 13% for 53 coordination numbers. No formation energy or thermal conductivity was compared. Those cases had ε∞ from VASP's finite field at one k-point, so the index and κ with our DFT code's ε∞ haven't been compared with measurements.", "properties": {"density": {"bar": "met", "least_change_taken_as_resolved": "12%"}, "Young's modulus": {"bar": "missed, with an error in a change of 21% (23% among films), against a bar of 11% and 64% for predicting no change", "least_change_taken_as_resolved": "26%"}, "refractive index": {"bar": "missed, with an error in a change of 4.1% among films, against a bar of 3.5% and 19% for predicting no change", "least_change_taken_as_resolved": "7%"}, "dielectric constant κ": {"bar": "missed, with an error in a change of 37% (45% among films), against a bar of 15% and 90% for predicting no change", "least_change_taken_as_resolved": "57%"}, "mean bond length": {"bar": "missed, with an error in a change of 2.7% among films, against a bar of 2% and 22% for predicting no change", "least_change_taken_as_resolved": "4%"}, "mean coordination number": {"bar": "missed, with an error in a change of 13% (15% among films), against a bar of 10% and 69% for predicting no change", "least_change_taken_as_resolved": "17%"}}}, "atoms_in_the_cell": {"Ge": 6, "In": 34, "O": 63}, "density_g_per_cm3": 6.531, "youngs_modulus_gpa": 106.572, "mean_coordination": 5.45, "mean_bond_length_angstrom": 2.121, "formation_energy_ev_per_atom": -1.776, "static_dielectric_constant": 14.06, "refractive_index": 2.15, "bulk_modulus_gpa": 109.314, "shear_modulus_gpa": 39.84, "electronic_dielectric_constant": 4.327, "hse06_gap_between_levels_at_gamma_ev": 2.018, "failures": [], "structure_from_the_learned_potential": {"cubic_cell_side_angstrom": 11.105, "positions_angstrom": {"Ge": [[10.83, 6.861, 7.009], [3.329, 9.348, 2.187], [4.349, 1.909, 3.852], [4.289, 0.106, 11.086], [6.329, 9.31, 8.043], [3.67, 4.771, 0.607]], "In": [[4.282, 3.1, 6.526], [9.916, 4.56, 9.374], [3.013, 8.776, 7.973], [8.854, 6.859, 4.131], [4.235, 10.078, 5.446], [4.788, 7.726, 10.706], [7.833, 10.034, 5.124], [1.286, 9.928, 10.677], [7.748, 10.225, 10.989], [9.756, 9.961, 8.213], [1.273, 0.712, 7.275], [0.33, 4.341, 1.169], [10.254, 1.198, 10.723], [5.669, 4.608, 8.927], [8.992, 2.325, 2.818], [8.593, 4.307, 6.319], [2.425, 2.734, 10.034], [9.783, 7.703, 0.462], [1.188, 4.006, 7.281], [7.32, 1.998, 8.656], [6.376, 8.376, 2.897], [2.791, 6.411, 5.316], [7.304, 5.087, 0.708], [0.499, 9.502, 5.091], [1.838, 6.461, 9.824], [1.001, 7.103, 2.486], [1.527, 1.03, 2.189], [5.985, 2.32, 0.936], [9.756, 1.652, 5.749], [9.691, 10.274, 2.534], [7.969, 6.874, 9.08], [5.977, 4.86, 3.461], [5.78, 6.674, 5.948], [1.018, 3.446, 4.186]], "O": [[3.437, 10.015, 10.135], [2.465, 4.295, 5.627], [7.05, 6.395, 2.384], [6.231, 6.224, 10.328], [10.275, 3.607, 7.56], [5.427, 2.588, 8.181], [4.859, 10.064, 7.52], [7.202, 7.946, 4.828], [2.688, 2.262, 3.341], [1.215, 7.568, 4.514], [7.715, 10.149, 7.273], [5.104, 4.311, 1.486], [10.511, 11.006, 6.484], [8.027, 2.256, 6.742], [6.659, 7.624, 7.63], [8.969, 0.784, 1.263], [1.377, 6.258, 7.162], [0.736, 2.177, 5.832], [5.401, 1.347, 2.638], [0.475, 6.374, 0.387], [0.015, 2.568, 2.426], [10.076, 6.504, 8.55], [1.928, 8.676, 1.394], [8.764, 0.608, 4.108], [2.173, 10.118, 6.504], [4.844, 8.713, 1.49], [8.88, 8.719, 9.76], [3.7, 7.172, 9.078], [8.014, 9.088, 1.62], [1.124, 4.484, 9.407], [3.081, 9.484, 3.849], [7.445, 3.53, 2.166], [2.43, 2.333, 7.987], [6.22, 9.159, 9.799], [3.344, 11.0, 1.522], [9.565, 9.056, 4.289], [7.335, 5.342, 5.039], [7.815, 4.863, 8.289], [4.108, 1.127, 5.433], [3.285, 6.455, 0.647], [6.934, 3.302, 10.436], [9.668, 3.4, 4.555], [1.233, 1.041, 0.111], [0.21, 0.043, 9.086], [10.661, 8.563, 6.847], [2.3, 3.679, 0.845], [3.864, 4.409, 9.992], [5.055, 3.366, 4.555], [1.157, 5.096, 2.954], [4.617, 6.348, 4.153], [4.097, 1.806, 10.84], [5.948, 10.075, 4.203], [1.285, 8.433, 9.236], [10.136, 3.283, 10.981], [3.946, 7.94, 6.225], [10.557, 9.684, 0.6], [8.564, 0.529, 9.534], [9.918, 6.017, 5.765], [10.004, 6.963, 2.428], [6.03, 0.267, 0.182], [4.871, 5.094, 7.049], [0.487, 10.772, 3.343], [8.905, 5.927, 10.821]]}}, "structure_relaxed_by_dft": {"cubic_cell_side_angstrom": 11.079, "positions_angstrom": {"Ge": [[10.812, 6.847, 7.002], [3.323, 9.338, 2.178], [4.355, 1.898, 3.849], [4.283, 0.113, 11.032], [6.312, 9.299, 8.034], [3.644, 4.756, 0.63]], "In": [[4.253, 3.092, 6.519], [9.864, 4.528, 9.351], [3.006, 8.765, 7.968], [8.85, 6.835, 4.124], [4.222, 10.05, 5.438], [4.772, 7.686, 10.698], [7.817, 10.01, 5.116], [1.274, 9.907, 10.639], [7.74, 10.197, 10.971], [9.741, 9.941, 8.193], [1.281, 0.713, 7.244], [0.307, 4.347, 1.169], [10.222, 1.195, 10.698], [5.646, 4.591, 8.914], [8.974, 2.323, 2.811], [8.562, 4.295, 6.305], [2.408, 2.722, 10.007], [9.757, 7.687, 0.48], [1.173, 3.99, 7.258], [7.292, 1.981, 8.629], [6.363, 8.344, 2.899], [2.794, 6.399, 5.3], [7.292, 5.07, 0.703], [0.502, 9.48, 5.067], [1.812, 6.435, 9.771], [1.031, 7.084, 2.469], [1.533, 1.04, 2.17], [5.989, 2.303, 0.938], [9.725, 1.654, 5.739], [9.664, 10.262, 2.53], [7.95, 6.866, 9.068], [5.965, 4.847, 3.451], [5.773, 6.661, 5.937], [1.027, 3.443, 4.171]], "O": [[3.415, 10.002, 10.077], [2.463, 4.294, 5.615], [7.038, 6.38, 2.368], [6.218, 6.206, 10.306], [10.237, 3.565, 7.542], [5.402, 2.57, 8.164], [4.842, 10.057, 7.515], [7.204, 7.927, 4.833], [2.693, 2.259, 3.336], [1.211, 7.543, 4.505], [7.702, 10.137, 7.264], [5.087, 4.279, 1.492], [10.487, 10.979, 6.455], [7.986, 2.246, 6.716], [6.653, 7.614, 7.609], [8.921, 0.786, 1.251], [1.392, 6.248, 7.171], [0.738, 2.179, 5.812], [5.407, 1.322, 2.635], [0.479, 6.366, 0.374], [0.011, 2.565, 2.416], [10.058, 6.477, 8.542], [1.922, 8.672, 1.371], [8.73, 0.608, 4.095], [2.168, 10.088, 6.48], [4.842, 8.702, 1.486], [8.867, 8.702, 9.74], [3.682, 7.151, 9.069], [8.006, 9.044, 1.618], [1.09, 4.45, 9.382], [3.057, 9.465, 3.842], [7.431, 3.525, 2.168], [2.44, 2.332, 7.956], [6.204, 9.128, 9.794], [3.338, 10.985, 1.501], [9.555, 9.026, 4.266], [7.319, 5.333, 5.024], [7.793, 4.856, 8.269], [4.099, 1.115, 5.43], [3.274, 6.447, 0.697], [6.925, 3.293, 10.405], [9.642, 3.405, 4.54], [1.229, 1.05, 0.098], [0.218, 0.06, 9.054], [10.618, 8.546, 6.821], [2.268, 3.662, 0.847], [3.835, 4.417, 9.976], [5.054, 3.357, 4.555], [1.191, 5.086, 2.946], [4.614, 6.352, 4.128], [4.093, 1.817, 10.806], [5.926, 10.044, 4.192], [1.26, 8.414, 9.196], [10.08, 3.27, 10.971], [3.943, 7.926, 6.219], [10.526, 9.679, 0.598], [8.547, 0.525, 9.501], [9.909, 5.984, 5.759], [10.002, 6.9, 2.424], [6.027, 0.266, 0.166], [4.862, 5.085, 7.034], [0.488, 10.761, 3.329], [8.894, 5.908, 10.803]]}}, "run_times": ["r²SCAN response to a field in our DFT code, 4 runs (103 atoms): 29 to 34 s each on one H100."]}